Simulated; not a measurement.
{"property": "migration barrier of a dopant or an impurity", "host": "InP", "host_structure": "zinc-blende", "guest": "Sn", "defect": "interstitial Sn", "charge": 2, "unpaired_electrons": 0, "choice_of_charge": "A rough first look in r²SCAN tried the charges +4, +2 and 0. This one was taken as the lowest of those over part of the gap. It needn't be the stable one at a given Fermi level.", "definition": "The highest point of the lowest path that was found on which the guest can travel without end in at least one direction, counted from the defect's lowest form (a form is a relaxed local minimum), at a fixed charge and spin. As for diffusion in equilibrium, the path needn't pass through that form, though a guest that starts there has to get out of it first. The guest may take a host atom's site while that atom stays beside it (within 3.3 Å for the lowest form, unless the path has a lower one, and about 4.7 Å on the way, or 0.3 Å more in the larger cell). It leaves out the energy to form the defect, and any trapping at others.", "method": "Plane-wave PAW DFT in our DFT code, on the host's r²SCAN lattice, with the supercell fixed and all atoms free. Forms were relaxed from many starts and joined by climbing-image elastic bands, in r²SCAN at 420 eV, in 64 sites with 2×2×2 k-points. The search then went on from its low forms and hops in 216 sites with one mean-value k-point. In all it took 108 relaxations and 69 bands in r²SCAN. r²SCAN's barrier is from single points on the deciding structures, at 520 eV with 2×2×2 k-points. HSE06's adds to each of those the change from r²SCAN to HSE06 in the 64-site cell, where both relaxed the forms and the bands. HSE06 had no search of its own. The barrier has no spin polarisation. Single points at 420 eV, with the searches' k-points, then tested the lowest form and the highest saddle against r²SCAN's triplet and, if that lay under 2.5 eV above, against a start with opposite spins. Warnings about magnetism can come from those. A charged cell has a uniform background, and no correction, which would nearly cancel in a barrier. There is no zero-point, thermal, spin–orbit or added dispersion term.", "known_errors": "Against measured barriers of interstitials, r²SCAN missed 13 in covalent semiconductors, mostly silicon, by 0.11 eV on average (at worst 0.75 too low); 5 of H, Li and He in TiO₂, SnO₂ and In₂O₃ by 0.42 eV on average (at worst 1.15 too low); and 10 loosely measured ones, most in nitrides, by 0.43 eV on average (at worst 1.15 too low). HSE06 did about as well. None was of a halogen or in HfO₂, ZrO₂ or Al₂O₃, and a measured barrier can include trapping or be along a harder direction. The search can miss a lower form or path. A second one, with other random starts and twice the effort, moved 3 of 97 barriers by over 0.1 eV. VASP, on the same structures, came within 0.02 eV of 18 r²SCAN barriers of closed-shell defects in hosts with a gap, on average, and 0.11 at worst.", "migration_barrier_eV": {"r2SCAN": 0.94, "HSE06": 0.96}, "r2SCAN_barrier_is_for_travel": "in all three dimensions", "directions": {"about": "These are r²SCAN's as relaxed, and those by extent count from form A. Directions and planes are in the conventional cell, and stand for their equivalents, which together may span more dimensions than one path does. All but the lowest had a lighter search, and so are upper bounds.", "r2SCAN_barriers_by_extent_of_travel_eV": {"in all three dimensions": 0.93}}, "path": {"about": "Structures and energies here are r²SCAN's as relaxed, before the final single points, and energies count from form A. A letter stands for all of a form's copies by symmetry, and a hop may be taken either way. Up to five of the lowest forms are listed, with those on the path. Other atoms than those named may lie well off their sites.", "forms": {"A": {"r2SCAN_energy_eV": 0.0, "is": "Sn between the sites. Nearest to the guest are 4 P at 2.65 to 2.66 Å and 6 In at 3.16 Å."}, "B": {"r2SCAN_energy_eV": 0.07, "is": "Sn between the sites. Nearest to the guest are 4 In at 2.92 to 2.93 Å and 6 P at 2.93 to 2.95 Å."}, "C": {"r2SCAN_energy_eV": 0.51, "is": "Sn on a site of In, with a displaced In atom 3.2 Å from it. Nearest to the guest are 4 P at 2.53 to 2.65 Å."}, "D": {"r2SCAN_energy_eV": 0.62, "is": "Sn on a site of In, with a displaced In atom 2.9 Å from it. Nearest to the guest are 4 P at 2.55 to 2.62 Å and 1 In at 2.90 Å."}, "E": {"r2SCAN_energy_eV": 0.74, "is": "Sn 0.4 Å from a site of In, with a displaced In atom 2.7 Å from it. Nearest to the guest are 3 P at 2.53 to 2.54 Å and 1 In at 2.74 Å."}}, "hops": [{"hop": 1, "between": ["B", "A"], "largest_moves": "Sn by 2.6 Å", "r2SCAN_energies_along_it_eV": [0.07, 0.18, 0.34, 0.51, 0.79, 0.93, 0.84, 0.73, 0.57, 0.26, 0.0], "is_the_highest": true}], "a_sequence_of_hops_that_repeats": [1, 1], "at_the_highest_saddle": "Nearest to the guest are 1 P at 2.43 Å, 1 P at 2.78 Å and 2 In at 2.85 to 2.94 Å."}, "r2SCAN_as_relaxed_by_sites_in_the_supercell_eV": {"64": 1.03, "216": 0.93, "64, for the larger cell's form and saddle": 1.03}, "structures": {"about": "The cells are the host's r²SCAN ones. The atoms are those within 4.5 Å of the guest, in Å from it, as r²SCAN relaxed them. The saddle needn't lie beside the lowest form.", "space_group": "F-43m (216)", "conventional_cell_ang": [[5.907, 0.0, 0.0], [0.0, 5.907, 0.0], [0.0, 0.0, 5.907]], "supercell_ang": [[0.0, -17.722, 0.0], [-17.722, 0.0, 0.0], [0.0, 0.0, -17.722]], "lowest_form": ["Sn 0.00 0.00 0.00", "P 1.53 1.54 1.53", "P -1.54 -1.53 1.53", "P 1.53 -1.53 -1.54", "P -1.53 1.53 -1.53", "In 0.00 -3.16 0.00", "In 3.16 0.00 0.00", "In 0.00 0.00 3.16", "In 0.00 0.00 -3.16", "In 0.00 3.16 0.00", "In -3.16 0.00 0.00"], "highest_saddle": ["Sn 0.00 0.00 0.00", "P -0.29 2.07 1.24", "P -2.33 -1.43 0.47", "In 2.34 -0.58 -1.51", "In -1.38 -0.04 2.60", "P 0.47 -1.77 -2.74", "In -0.99 -3.14 -1.09", "In -1.22 3.09 -1.01", "P -2.46 1.39 -2.47", "P 0.44 -1.55 3.48", "P 3.48 -1.64 0.48", "In 1.90 -3.04 1.93", "In -3.98 -0.03 -0.99", "In 1.96 2.99 2.07", "In -1.01 -0.09 -4.02", "P 3.43 1.42 -2.52"]}, "warnings_in_any_run_including_those_set_aside": {"cutoff_below_recommended": "The cutoff of 420 eV is below the recommended 500 eV.", "neb_end_point": "The last end point has a residual force of 0.0528 eV/Å, so the barrier from this end point is underestimated.", "lost_moment": "An atom or the cell lost its initial magnetic moment."}, "run_times": ["a first look at one charge, with several r²SCAN relaxations side by side, in our DFT code (65 atoms): 439 s on 16 vCPUs (AMD EPYC).", "a stretch of the search, which is many r²SCAN relaxations and elastic bands, in our DFT code, 4 runs (65 atoms): 3,144 to 6,522 s each on 16 vCPUs (AMD EPYC).", "r²SCAN single point, in our DFT code, 2 runs (65 atoms): 56 to 67 s each on 16 vCPUs (AMD EPYC).", "a stretch of the search, which is many r²SCAN relaxations and elastic bands, in our DFT code, 2 runs (217 atoms): 3,280 to 6,406 s each on 32 vCPUs (AMD EPYC).", "r²SCAN single point, at the higher cutoff and on the finer mesh, in our DFT code, 6 runs (217 atoms): 351 to 446 s each on 16 vCPUs (AMD EPYC).", "relaxations in r²SCAN and then in HSE06, in our DFT code, 2 runs (65 atoms): 215 to 246 s each on 16 vCPUs (AMD EPYC).", "elastic bands in r²SCAN and then in HSE06, with their ends' relaxations, in our DFT code, 4 runs (65 atoms): 992 to 1,329 s each on 16 vCPUs (AMD EPYC).", "HSE06 single point, in our DFT code (65 atoms): 202 s on 16 vCPUs (AMD EPYC).", "r²SCAN single points that test a closed shell against spin-polarised states, in our DFT code (217 atoms): 454 s on 32 vCPUs (AMD EPYC).", "r²SCAN and HSE06 single points that test a closed shell against spin-polarised states, in our DFT code, 2 runs (65 atoms): 1,196 to 1,250 s each on 16 vCPUs (AMD EPYC)."]}